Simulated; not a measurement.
{"formula": "Pt2CuZn", "space_group": "Fm-3m", "property": "relaxed structure and formation energy", "method": {"name": "r²SCAN", "program": "our DFT code", "known_error": "On alloys and other crystals with few anions or none in our tests, it missed measured formation enthalpies by 0.05 eV per atom and volumes by 1.5% on average. Its competing phases and elements may have used any of our builds. Put on one zero, their energies agreed within 0.13 meV per atom in nine of ten, but about one magnetic run in fifty ended in another state."}, "notes": ["A learned potential took the relaxation's first steps, and DFT finished it. No distortion of lower symmetry was looked for, except any that an order of spins or orbitals brings, so the crystal may be unstable against one.", "The values with spin–orbit coupling rest on a further run, with no atom moved. All the others leave it out. In our tests on six compounds, our DFT code and VASP differed by 0.01 eV per atom on average in the coupling's effect on the formation energy.", "The hull is built from a list of measured and predicted phases of these elements, in the same method. Most of those were relaxed by a learned potential and then loosely by DFT, which in a few left the potential's cell as it was.", "In our tests the cohesive energies of 22 transition metals missed by 0.4 eV per atom on average, and a compound carries its elements' errors in proportion.", "The states at the Fermi level are averaged over about 0.1 eV.", "The formation energy is relative to fcc Pt, fcc Cu and hcp Zn.", "The relaxed crystal is itself among the listed phases, one from the Materials Project."], "values": {"formation_energy_eV_per_atom": -0.415, "energy_above_hull_meV_per_atom": 1, "cohesive_energy_eV_per_atom": 4.6, "band_gap_eV": 0.0, "states_at_fermi_level_per_eV_per_atom": 0.16, "unenhanced_sommerfeld_coefficient_mJ_per_K2_per_mol_of_atoms": 0.37, "density_g_per_cm3": 15.73, "volume_Å3_per_atom": 13.7, "magnetic_order": "none", "formation_energy_with_spin_orbit_eV_per_atom": -0.387, "band_gap_with_spin_orbit_eV": 0.0, "states_at_fermi_level_with_spin_orbit_per_eV_per_atom": 0.17, "dimensions_of_bonding": 3, "is_polar": false, "nearest_neighbours_Å": {"Pt–Cu": 2.61, "Pt–Zn": 2.61}, "neighbours": {"Pt": "4 Zn at 2.61 Å, 4 Cu at 2.61 Å and 6 Pt at 3.01 Å", "Cu": "8 Pt at 2.61 Å and 6 Zn at 3.01 Å", "Zn": "8 Pt at 2.61 Å and 6 Cu at 3.01 Å"}, "lowest_mixture_of_other_formulas": [{"formula": "Pt4CuZn3", "space_group": "I4/mmm", "share_of_atoms": 0.667, "formation_energy_eV_per_atom": -0.532, "structure_is_from": "Alexandria"}, {"formula": "PtCu", "space_group": "R-3m", "share_of_atoms": 0.333, "formation_energy_eV_per_atom": -0.184, "structure_is_from": "the Materials Project"}], "energy_above_that_mixture_meV_per_atom": 1}, "structure": {"cell": {"a": 6.029}, "sites": [["Pt", "8c", 0.25, 0.25, 0.25], ["Cu", "4a", 0, 0, 0], ["Zn", "4b", 0.5, 0.5, 0.5]], "relaxed_in": "r²SCAN", "before_relaxation": {"source": "a calculated one from the Alexandria database", "space_group": "Fm-3m", "cell": {"a": 6.098}, "sites": [["Pt", "8c", 0.25, 0.25, 0.25], ["Cu", "4a", 0, 0, 0], ["Zn", "4b", 0.5, 0.5, 0.5]]}}, "notes_on_the_results": {"notes": ["Another structure of this formula, one from OQMD in space group P4/mmm, lies 1 meV per atom above the crystal, which counts as a tie, and has nearly the same volume.", "No lower state came from starting with parallel spins."]}, "run_times": {"relaxation_and_ground_state": ["The learned potential PET-MAD, first guess at the structure, which DFT may not use (4 atoms): 12 s on 4 vCPUs (AMD EPYC).", "Our DFT code, r²SCAN single point, 4 runs (4 atoms): from 5 s (6×6×6 k-mesh, spin-polarised) to 6 s (8×8×8 k-mesh, spin-polarised, light settings) on 4 vCPUs (AMD EPYC), summing to 21 s.", "Our DFT code, r²SCAN relaxation, 2 runs (4 atoms, 4 steps): 8 s (9×9×9 k-mesh) and 13 s (16×16×16 k-mesh) on 4 vCPUs (AMD EPYC).", "Our DFT code, r²SCAN single point with band energies (4 atoms, 9×9×9 k-mesh, bands at 145 k-points): 7 s on 4 vCPUs (AMD EPYC).", "Our DFT code, r²SCAN single point with density of states (4 atoms, 14×14×14 k-mesh): 8 s on 4 vCPUs (AMD EPYC).", "Our DFT code, r²SCAN+SOC single point with density of states (4 atoms, 14×14×14 k-mesh): 10 s on 16 vCPUs (AMD EPYC).", "Together these used 7.3 vCPU-minutes."]}}